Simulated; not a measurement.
{"conductor": "Ir (fcc)", "space_group": "Fm-3m (225)", "shape": "a free-standing (110) film", "atoms_in_the_bare_cut's_repeat": "Ir2", "nominal_thickness_nm_at_r²SCAN's_lattice": 0.27, "series": ["The (110) films of Ir (fcc)"], "about": "The ballistic conductance counts the channels that are open along the current, with the atoms at rest. It's the most that this perfect periodic structure could pass, with ideal contacts, and isn't a resistivity: a real line conducts far less once it's longer than a mean free path, and roughness can scatter its surface's states most.", "method": "Plane-wave PAW DFT in VASP, in r²SCAN, PBEsol, RPBE and PBEsol+SOC, at 450 eV, with the datasets Ir, about 15 Å of vacuum and no dipole correction. The structure is r²SCAN's, and in PBEsol and RPBE it's scaled evenly to that method's own bulk volume, without being relaxed again. PBEsol+SOC adds spin–orbit coupling to PBEsol's converged potential, without further self-consistency. The self-consistent run, which gives the work function, has a Gaussian smearing of 0.06 eV, and k-points that span 60 Å or more. In its fixed potential we took the bands and their slopes at 516 k-points in r²SCAN, on a mesh that is 2 times as fine near the Fermi level. Our own script then continued each level linearly across its cell of that mesh, found the chemical potential at 300 K, and averaged the number of open channels over the electrons' energies. The bulk's values are calculated likewise, along the same direction. The nominal thickness is that of a layer that holds the conductor's atoms at the bulk's mean volume for an atom. The excess energy is at 0 K, over as much of the bulk crystal as its atoms make. 1 fΩ m² is 10⁻¹⁵ Ω m², and one quantum is 77.5 µS.", "structure_found_by": "It's a flat cut through the crystal. It keeps r²SCAN's bulk lattice along its plane, in the shortest repeat. PBEsol relaxed all its atoms, both as cut and from a shaken start with no symmetry. The shaken one ended no lower, to within 3 meV, so r²SCAN then relaxed the other. Longer repeats and other packings weren't searched, so it needn't be the lowest form, and a real film might reconstruct or break up. r²SCAN's relaxation has 0.1 eV of smearing, and k-points that span 40 Å or more. With those it also tried a start with parallel moments and one with mixed signs. No moment of 0.1 μB stayed that lowers the cell by 3 meV, so the final runs start with no spin.", "tests": "Our sums gave free electrons' exact conductance within 1% in one, two and three dimensions, but they can miscount at a node or a small gap, usually upwards, unless the mesh there is very fine. Several metals' bulk conductances are within about 1% of those that a second code, our DFT code, gave by another method, and CoSi's and CuAl2's within 3%. A finer mesh moved most tested bulks' by at most about 1%. In seven films, of Cu, Ru, Mo, NiAl, MoP, CoSi and NbAs, a cutoff of 600 eV, 5 Å more vacuum, denser k-points or a finer mesh for the bands moved r²SCAN's conductance by at most 1.1%, its excess energy by 0.4% and its work function by 0.03 eV (0.7%). ", "lab_check": "The conductance hasn't been checked against measurements. The work functions missed our check, on 24 clean faces of ten elements, in films of 1.5 nm or more, against Derry, Kern and Worth's recommended values (as arXiv:1902.07811 quotes them). On average r²SCAN's were 0.28 eV (5.9%) off, PBEsol's 0.20 eV (4.2%) and RPBE's 0.41 eV (8.7%), mostly too low, where our mark was 5%. Their changes between faces were 38 to 43% off, against a mark of 35%, though about 89% had the right sign.", "results": {"r²SCAN": {"ballistic_conductance_along": {"[1-10]": {"in_quanta_of_2e2_over_h_per_nm_of_width": 6.49, "per_area_of_the_cross_section_per_fOhm_m2": 1.85, "the_bulk's_per_fOhm_m2": 2.01, "over_the_bulk's": 0.921, "quanta_with_the_chemical_potential_shifted_by_eV": {"-0.2": 5.85, "-0.1": 6.16, "+0.1": 6.78, "+0.2": 7.06}, "conductivity_over_the_bulk's_if_all_states_had_one_lifetime": 0.846}, "[001]": {"in_quanta_of_2e2_over_h_per_nm_of_width": 4.65, "per_area_of_the_cross_section_per_fOhm_m2": 1.32, "the_bulk's_per_fOhm_m2": 2.02, "over_the_bulk's": 0.654, "quanta_with_the_chemical_potential_shifted_by_eV": {"-0.2": 4.21, "-0.1": 4.32, "+0.1": 5.0, "+0.2": 5.36}, "conductivity_over_the_bulk's_if_all_states_had_one_lifetime": 0.34}}, "density_of_states_at_the_chemical_potential_per_eV_and_atom_of_the_conductor": 0.93, "the_bulk's_density_of_states": 0.876, "work_function_eV": 5.28, "excess_energy_eV_per_atom": 1.375, "excess_energy_per_nominal_surface_J_m2": 2.1}, "PBEsol": {"lengths_scaled_by": 0.9951, "ballistic_conductance_along": {"[1-10]": {"in_quanta_of_2e2_over_h_per_nm_of_width": 6.56, "per_area_of_the_cross_section_per_fOhm_m2": 1.87, "the_bulk's_per_fOhm_m2": 2.04, "over_the_bulk's": 0.917, "quanta_with_the_chemical_potential_shifted_by_eV": {"-0.2": 6.12, "-0.1": 6.24, "+0.1": 6.87, "+0.2": 7.17}, "conductivity_over_the_bulk's_if_all_states_had_one_lifetime": 0.812}, "[001]": {"in_quanta_of_2e2_over_h_per_nm_of_width": 4.7, "per_area_of_the_cross_section_per_fOhm_m2": 1.34, "the_bulk's_per_fOhm_m2": 2.06, "over_the_bulk's": 0.653, "quanta_with_the_chemical_potential_shifted_by_eV": {"-0.2": 4.68, "-0.1": 4.45, "+0.1": 5.06, "+0.2": 5.45}, "conductivity_over_the_bulk's_if_all_states_had_one_lifetime": 0.317}}, "density_of_states_at_the_chemical_potential_per_eV_and_atom_of_the_conductor": 1.0, "the_bulk's_density_of_states": 0.895, "work_function_eV": 5.31, "excess_energy_eV_per_atom": 1.543, "excess_energy_per_nominal_surface_J_m2": 2.38}, "RPBE": {"lengths_scaled_by": 1.0091, "ballistic_conductance_along": {"[1-10]": {"in_quanta_of_2e2_over_h_per_nm_of_width": 6.49, "per_area_of_the_cross_section_per_fOhm_m2": 1.83, "the_bulk's_per_fOhm_m2": 1.99, "over_the_bulk's": 0.918, "quanta_with_the_chemical_potential_shifted_by_eV": {"-0.2": 5.96, "-0.1": 6.13, "+0.1": 6.81, "+0.2": 7.11}, "conductivity_over_the_bulk's_if_all_states_had_one_lifetime": 0.827}, "[001]": {"in_quanta_of_2e2_over_h_per_nm_of_width": 4.66, "per_area_of_the_cross_section_per_fOhm_m2": 1.31, "the_bulk's_per_fOhm_m2": 2.01, "over_the_bulk's": 0.653, "quanta_with_the_chemical_potential_shifted_by_eV": {"-0.2": 4.53, "-0.1": 4.34, "+0.1": 5.04, "+0.2": 5.44}, "conductivity_over_the_bulk's_if_all_states_had_one_lifetime": 0.33}}, "density_of_states_at_the_chemical_potential_per_eV_and_atom_of_the_conductor": 1.05, "the_bulk's_density_of_states": 0.967, "work_function_eV": 5.1, "excess_energy_eV_per_atom": 1.141, "excess_energy_per_nominal_surface_J_m2": 1.71}, "PBEsol+SOC": {"lengths_scaled_by": 0.9951, "ballistic_conductance_along": {"[1-10]": {"in_quanta_of_2e2_over_h_per_nm_of_width": 6.24, "per_area_of_the_cross_section_per_fOhm_m2": 1.78, "the_bulk's_per_fOhm_m2": 1.94, "over_the_bulk's": 0.919, "quanta_with_the_chemical_potential_shifted_by_eV": {"-0.2": 5.3, "-0.1": 5.82, "+0.1": 6.57, "+0.2": 6.76}, "conductivity_over_the_bulk's_if_all_states_had_one_lifetime": 0.719}, "[001]": {"in_quanta_of_2e2_over_h_per_nm_of_width": 3.89, "per_area_of_the_cross_section_per_fOhm_m2": 1.11, "the_bulk's_per_fOhm_m2": 1.95, "over_the_bulk's": 0.57, "quanta_with_the_chemical_potential_shifted_by_eV": {"-0.2": 3.1, "-0.1": 3.48, "+0.1": 4.44, "+0.2": 4.9}, "conductivity_over_the_bulk's_if_all_states_had_one_lifetime": 0.253}}, "density_of_states_at_the_chemical_potential_per_eV_and_atom_of_the_conductor": 1.09, "the_bulk's_density_of_states": 0.91}}, "agreement_on_the_conductance_per_area": {"[1-10]": {"range_across_methods_as_percent_of_their_mean": 5, "it_is": "below the bulk's in every method"}, "[001]": {"range_across_methods_as_percent_of_their_mean": 18, "it_is": "below the bulk's in every method"}}, "inside_the_film": {"about": "In r²SCAN. The shares of the conductance along [1-10] weigh each state by its projections on the atoms' spheres, which favour d orbitals.", "layers": 2, "spacings_of_the_top_layers_in_the_bulk_and_here_A": [[1.362, 0.845]], "percent_of_the_conductance_by_layer_from_the_top": [["Ir", 50.0], ["Ir", 50.0]]}, "structure_in_r²SCAN": {"repeat_A": [[2.724, 0.0, 0.0], [0.0, 3.8524, 0.0]], "currents'_directions": {"[1-10]": [1.0, 0.0, 0.0], "[001]": [0.0, 1.0, 0.0]}, "atoms_A": [["Ir", 1.362, 1.926, 7.778], ["Ir", 0.0, 0.0, 8.622]]}, "run_times": ["r²SCAN relaxation of a bulk crystal, in VASP, 2 runs (1 atoms): 13 to 29 s each on 16 vCPUs (AMD EPYC).", "r²SCAN bands of a bulk crystal, in VASP (1 atoms): 200 s on 16 vCPUs (AMD EPYC).", "PBEsol relaxation of a bulk crystal, in VASP, 2 runs (1 atoms): 6 to 26 s each on 16 vCPUs (AMD EPYC).", "PBEsol bands of a bulk crystal, in VASP (1 atoms): 95 s on 16 vCPUs (AMD EPYC).", "RPBE relaxation of a bulk crystal, in VASP, 2 runs (1 atoms): 7 to 15 s each on 16 vCPUs (AMD EPYC).", "RPBE bands of a bulk crystal, in VASP (1 atoms): 379 s on 16 vCPUs (AMD EPYC).", "PBEsol bands with spin–orbit coupling of a bulk crystal, in VASP (1 atoms): 740 s on 16 vCPUs (AMD EPYC).", "PBEsol relaxation of a film, in VASP, 2 runs (2 atoms): 40 to 42 s each on 16 vCPUs (AMD EPYC, Intel Xeon).", "r²SCAN relaxation of a film, in VASP (2 atoms): 46 s on 16 vCPUs (Intel Xeon).", "r²SCAN single point of a film, in VASP, 2 runs (2 atoms): 115 to 116 s each on 16 vCPUs (AMD EPYC).", "r²SCAN bands of a film, in VASP (2 atoms): 383 s on 16 vCPUs (Intel Xeon).", "r²SCAN single point of a bulk crystal, in VASP (1 atoms): 80 s on 16 vCPUs (AMD EPYC).", "PBEsol bands of a film, in VASP (2 atoms): 147 s on 16 vCPUs (Intel Xeon).", "PBEsol single point of a bulk crystal, in VASP (1 atoms): 35 s on 16 vCPUs (Intel Xeon).", "RPBE bands of a film, in VASP (2 atoms): 149 s on 16 vCPUs (AMD EPYC).", "RPBE single point of a bulk crystal, in VASP (1 atoms): 23 s on 16 vCPUs (Intel Xeon).", "PBEsol bands with spin–orbit coupling of a film, in VASP (2 atoms): 875 s on 16 vCPUs (Intel Xeon)."]}